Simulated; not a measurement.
{"step": "CH3C(O)CHCCH2* → CH3CCHCCH2* + O*", "face": "PtSi(011)", "about": "Part of a network of reactions for the thermal atomic layer deposition of PtSi on itself. The slab was cut from the crystal at rev-vdW-DF2's lattice (a = 5.657, b = 3.626, c = 5.967 Å), and is 8.2 Å thick, with its lowest 50% of atoms held and Si outermost. In rev-vdW-DF2 it had the lowest surface energy of 37 endings of 9 low-index faces that aren't polar, each in its smallest cell, at chemical potentials midway between those of the film's equilibria with its two neighbouring solids. In rev-vdW-DF2's tests of this slab with Cl, CO and an adatom, a finer k-mesh than the energies' moved an energy of adsorption by up to 0.02 eV (1.4%), and more held layers by 0.11 eV (9.7%), where the percentages are of those energies' mean size.", "method": "Plane-wave PAW DFT in our DFT code. rev-vdW-DF2 made the structures and vibrations, from starts that learned potentials proposed, and r²SCAN+rVV10, optB88-vdW and RPBE are single points on those structures. optB88-vdW is close kin to rev-vdW-DF2, so their agreement shows little, and RPBE has no dispersion, so it binds large fragments too weakly. A star marks what is adsorbed. Each fragment is alone in its cell on a clean face, where a film that grows is crowded and rough. Energies are electronic, with no zero-point energy unless they say so. The slab is Pt48Si48, with its lowest 48 atoms held, in a cell of 1.58 nm² by 25 Å, with a dipole correction. Its k-mesh is 2×2 shifted for structures and 2×2 shifted for energies, which are extrapolated from a Gaussian smearing of 0.2 eV. Each energy had a search for lower electronic states. rev-vdW-DF2's also tested for a magnet, and the other methods have spin only where it found one. Wavenumbers are with the slab held still, so by the reduced mass the stretch of a bond to one of its atoms is too low, by up to about half where that atom is much the lighter. Reactants and products are each at their lowest found, and apart, from runs that aren't among those timed here. Free molecules and solids were relaxed in rev-vdW-DF2 too, in cells and meshes of their own, and each method has one cutoff for them and the slab. Atoms count as bonded within 1.22 times the sum of their covalent radii plus 0.1 Å, and hollows of different stacking aren't told apart.", "search": "The learned potential PET-MAD began 18 scans and 40 guesses with the bonds half made, and refined the lowest, which it also tried at 24 other places. Another learned potential climbed from 32 copies of the lowest tops. DFT tried 4 of the lowest paths, and a lower one may exist. Moves between sites and conformers are taken to be faster than the step. One calculator jumped between all these structures, which is the likely cause of any warning on its trajectory's energy.", "known_errors": ["Against 15 barriers of small molecules on Ru, Rh, Ir and NiAl, derived from measurements (three are those of functionals that match molecular beams, one of them RPBE), the mean absolute error was 0.41 eV (46% of the mean size) in rev-vdW-DF2, 0.50 (55%) in r²SCAN+rVV10, 0.35 (39%) in optB88-vdW and 0.16 (18%) in RPBE. On average rev-vdW-DF2 put the 7 from the gas 0.56 eV (77%) too low, the 5 splittings on the surface 0.29 eV (31%) too low and the 3 recombinations 0.28 eV (22%) too high. In rev-vdW-DF2, 29 differences between them of over 0.2 eV (0.87 on average) were 58% off, and 86% had the right sign. So rev-vdW-DF2 missed our pass mark (0.2 eV and 25%, with differences under 50% off and 85% right in sign). RPBE met it. Trends between faces are barely tested. No measured case had a halogen, a precursor or a large ligand, or was on Mo or a silicide.", "A random 162 steps were searched again on PET-MAD alone, about three times as hard and from another seed. In rev-vdW-DF2 its top was over 0.1 eV lower (about 14% of a typical barrier) in 24, and that much higher in 11. Only 10 of the lower ones were converged saddles that lead to the products, and those were at most 0.5 eV lower.", "As a test of the program alone, VASP made r²SCAN+rVV10 single points on the same structures for 1099 steps of smaller fragments without spin. Its barriers differed from our DFT code's by a mean 0.004 eV (0.6% of their mean size), and by at most 0.03."], "outcome": "The top is a saddle that was converged on DFT's forces, with a negative curvature along its mode. DFT relaxations from its two sides gave the structures before and after it. Those could stop at 0.05 eV/Å, so either may be a shelf and no true minimum.", "top_above_the_reactants_eV": {"rev-vdW-DF2": 1.32, "r²SCAN+rVV10": 1.42, "optB88-vdW": 1.33, "RPBE": 1.56, "range": "0.24 eV, 17% of their mean size (0.10 eV without RPBE)"}, "top_above_the_free_molecule_eV": {"rev-vdW-DF2": -1.98, "r²SCAN+rVV10": -2.35, "optB88-vdW": -2.0, "RPBE": -0.71, "range": "1.64 eV, 93% of their mean size (0.37 eV without RPBE)", "signs": "agree"}, "reaction_energy_eV": {"rev-vdW-DF2": -0.09, "r²SCAN+rVV10": -0.19, "optB88-vdW": -0.2, "RPBE": -0.16, "range": "0.11 eV, 69% of their mean size (0.11 eV without RPBE)", "signs": "agree"}, "rates": {"about": "By transition-state theory, at kT/h over the highest in free energy of the top and the two sides, with no tunnelling, diffusion or count of equivalent paths. Where two fragments meet, a constant is per site, and is to be multiplied by both coverages. The adsorbate's atoms vibrate harmonically on a rigid slab, with imaginary modes and those under 50 cm⁻¹ raised to that, which understates the entropy of what is loosely bound.", "°C": [200, 300, 400], "forward": {"rev-vdW-DF2_zero_point_change_to_the_top_eV": -0.09, "rev-vdW-DF2_prefactor_over_the_top_at_300_°C_per_s": "2.3e+12", "log10_rate_constant_per_s": {"rev-vdW-DF2": [-0.8, 1.6, 3.2], "r²SCAN+rVV10": [-1.9, 0.7, 2.5], "optB88-vdW": [-0.9, 1.5, 3.2], "RPBE": [-3.3, -0.5, 1.4], "range": [2.5, 2.1, 1.8], "range_without_RPBE": [1.1, 0.9, 0.7]}}, "backward": {"rev-vdW-DF2_zero_point_change_to_the_top_eV": -0.04, "rev-vdW-DF2_prefactor_over_the_top_at_300_°C_per_s": "9.4e+11", "log10_rate_constant_per_s": {"rev-vdW-DF2": [-2.6, -0.1, 1.7], "r²SCAN+rVV10": [-4.8, -1.8, 0.2], "optB88-vdW": [-3.9, -1.1, 0.8], "RPBE": [-5.9, -2.8, -0.6], "range": [3.3, 2.7, 2.3], "range_without_RPBE": [2.2, 1.7, 1.5]}}, "from_the_gas": {"about": "Of an ideal gas that is trapped at every collision, and then either leaves or takes this step, on 15 sites a nm².", "collisions_per_site_and_s_at_10_Pa": [8900.0, 8100.0, 7500.0], "log10_chance_per_collision": {"rev-vdW-DF2": [0.0, 0.0, 0.0], "r²SCAN+rVV10": [0.0, 0.0, 0.0], "optB88-vdW": [0.0, 0.0, 0.0], "RPBE": [-0.4, -1.4, -2.2], "range": [0.4, 1.4, 2.2], "range_without_RPBE": [0.0, 0.0, 0.0]}}}, "in_rev-vdW-DF2": {"apart": {"CH3C(O)CHCCH2*": "C to 1 Si (×2); O to 1 Si", "CH3CCHCCH2*": "C to 1 Si (×2)", "O*": "O to 2 Si"}, "along_the_path": {"before": {"eV_against_the_top_on_the_structures_mesh": -0.47, "parting_C7–O12_Å": 1.48, "bonded": "C to 1 Si (×2); C to 1 Pt; O to 1 Si"}, "top": {"eV_against_the_top_on_the_structures_mesh": 0.0, "parting_C7–O12_Å": 2.14, "bonded": "C to 1 Si (×2); C to 1 Pt; O to 1 Si"}, "after": {"eV_against_the_top_on_the_structures_mesh": -0.41, "parting_C7–O12_Å": 3.64, "bonded": "C to 1 Si (×2); C to 1 Pt; O to 1 Si"}}, "at_the_top": {"bonds_to_the_slab_Å": {"C1–Si(s)": [1.95], "C4–Pt(s)": [2.15], "C7–Si(s)": [1.94], "O12–Si(s)": [1.6]}, "own_bonds_Å": {"C1–C4": 1.52, "C4–C5": 1.38, "C5–C7": 1.42, "C7–C8": 1.49}, "bader_charge_e": -2.23, "bader_charges_e": {"C1": -0.6, "C4": -0.13, "C5": 0.01, "C7": -0.48, "C8": 0.05, "O12": -1.28}, "work_function_eV": {"clean": 5.07, "with_it": 4.73}, "d_band_centre_of_the_bonded_atoms_when_clean_eV": -3.52, "largest_move_of_a_slab_atom_Å": 0.29, "wavenumbers_cm-1": "243i 128 146 153 176 192 223 283 329 379 414 476 547 614 680 752 818 944 963 975 1045 1106 1133 1216 1291 1339 1348 1399 1428 1443 2879 2913 2937 2984 2995 3035", "structure_Å": "C1 0.00 0.00 1.37; H2 -0.32 -0.68 2.18; H3 0.83 0.62 1.77; C4 -1.13 0.95 1.01; C5 -2.00 1.33 2.01; H6 -1.82 1.01 3.05; C7 -3.08 2.22 1.76; C8 -3.97 2.71 2.85; H9 -3.40 2.92 3.77; H10 -4.71 1.92 3.07; H11 -4.52 3.60 2.54; O12 -1.93 4.02 1.61; Si(s) 0.85 -0.97 -0.10; Pt(s) -1.43 1.94 -0.88; Si(s) -3.72 1.98 -0.06; Si(s) -1.54 4.36 0.10"}}, "notes": ["No barrier was sought between the gas and its adsorbed state."], "notes_on_the_results": {"doubts": ["O* moves an atom of the slab by 1.6 Å, so it doesn't simply lie on the face as that was cut."]}, "run_times": ["a search for a fragment's poses with the learned potential PET-MAD (108 atoms): 1,427 s on 16 vCPUs (Intel Xeon).", "a search for a step's saddles with the learned potential PET-MAD (108 atoms): 631 s on 16 vCPUs (AMD EPYC).", "rev-vdW-DF2 search for a saddle and its ends in our DFT code, with the learned potential PET-MAD choosing the steps, 2 runs (108 atoms): 667 to 861 s each on 16 vCPUs (AMD EPYC, Intel Xeon).", "rev-vdW-DF2 relaxation of a slab in our DFT code (96 atoms): 43 s on 16 vCPUs (AMD EPYC).", "rev-vdW-DF2 single point on a slab in our DFT code, with a search for lower electronic states, 3 runs (96 to 108 atoms): 25 to 330 s each on 16 vCPUs (AMD EPYC).", "r²SCAN+rVV10 single point on a slab in our DFT code, with a search for lower electronic states, 2 runs (96 to 108 atoms): 137 to 242 s each on 16 vCPUs (AMD EPYC).", "optB88-vdW single point on a slab in our DFT code, with a search for lower electronic states, 2 runs (96 to 108 atoms): 42 to 169 s each on 16 vCPUs (AMD EPYC, Intel Xeon).", "RPBE single point on a slab in our DFT code, with a search for lower electronic states, 2 runs (96 to 108 atoms): 25 to 49 s each on 16 vCPUs (AMD EPYC, Intel Xeon).", "searches for saddles and their ends with a learned potential, and not DFT (108 atoms): 51 s on one shared H100.", "rev-vdW-DF2 force constants of an adsorbate by finite differences in our DFT code, 2 runs (108 atoms): 840 to 2,237 s each on 16 vCPUs (AMD EPYC, Intel Xeon)."]}